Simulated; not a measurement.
{"material": "Pnma NiSi(111) on P4/mmm TiAlN₂(001) [rock salt (100)]", "family": "joints between two conductors", "design": {"substrate": "TiAlN2", "film": "NiSi", "fit": 1}, "method": "One abrupt interface between two stoichiometric slabs in vacuum, at 0 K, with the film strained to the substrate. Indices are on the axes of each space group's standard setting. Each crystal was relaxed beforehand in r²SCAN+rVV10 in VASP. The learned potential PET-MAD ranked its faces and endings, and with D3 chose the arrangement, and but for magnetic metals and some other magnets set the film's thinning and inner displacements and each slab's far face, which DFT holds as they are. r²SCAN+rVV10 in our DFT code (PAW, 480 eV, dipole correction) relaxed up to 6 Å on each side of the interface, and the same atoms of each slab alone, for up to three pairs of endings. The values are those of the pair with the highest work of separation less the cost of its two cuts, which is the potential's less what the bare slabs gain in DFT.", "check_against_measurements": {"summary": "The works were compared with published values for 30 pairs. The 6 pairs of solid elements, whose values rest on estimated surface energies, were 0.27 J/m² off (root mean square), but the 24 of a metal on a carbide, nitride or boride, mostly measured as liquid drops and then raised by 28% (the median by which the solid metals' calculated surface energies exceed their liquids' measured surface tensions), were 1.3 J/m² too high on average, and their differences hardly beat predicting none (1.15 against 1.26 J/m²). The work functions of 41 faces, nearly all of elements, were 0.31 eV off, and 0.11 eV too low on average. Works between other compounds, and the distance, are unchecked. About a fifth of the library was added after this comparison: most of its magnets, ordered alloys and semimetals, every crystal of over 24 atoms, and those with Pr, Nd or a noble gas.", "properties": {"work of separation": {"bar": "missed, with an error in a change of 1.18 J/m², against a bar of 0.45 and 1.44 for predicting no change", "least_change_taken_as_resolved": "1.45 J/m²"}, "contact potential": {"bar": "missed, with an error in a change of 0.41 eV, against a bar of 0.30 and 0.82 for predicting no change", "least_change_taken_as_resolved": "0.45 eV"}}}, "warnings": ["Under this face, TiAlN₂'s ordered cell has planes with unlike shares of Al and Ti, where a random alloy's are alike. So its bare levels and the values belong to this ordering and ending, and needn't be the alloy's.", "TiAlN₂ is a small ordered cell, which stands for a crystal whose mixed atoms are usually disordered.", "Nothing tests how far the two crystals would react in time, or whether this interface could be grown. Other faces, endings or oxygen contents can give very different values."], "substrate": {"formula": "TiAlN2", "space_group": "P4/mmm", "lattice_lengths_A": [2.923, 2.923, 4.207], "face": "(001)", "cells_in_the_ending": 1, "outer_planes_before_relaxing": "TiN, AlN at 2.1 Å", "on_the_relaxed_bare_face": "each element's outermost atom lies at a depth of 0.0 Å for N, 0.0 Å for Ti and 2.1 Å for Al", "bare_work_function_eV": 1.65}, "film": {"formula": "NiSi", "space_group": "Pnma", "lattice_lengths_A": [5.109, 3.329, 5.567], "face": "(111)", "cells_in_the_ending": 1, "outer_planes_before_relaxing": "Ni₂, NiSi at 1.1 Å, NiSi₂ at 1.4 Å, Si at 1.8 Å", "on_the_relaxed_bare_face": "each element's outermost atom lies at a depth of 0.0 Å for Ni and 0.7 Å for Si", "note": "The lattice lengths are the unstrained crystal's, and the bare levels the strained film's.", "bare_work_function_eV": 4.51}, "fit": "2 cells of NiSi(111) on 9 of TiAlN₂(001), with [01-1] along [120], in 76.9 Å² and 188 atoms; the film is strained by +2.7% and −1.4% in the plane and −0.1% along its normal", "values": {"work_of_separation_J_per_m2": 2.99, "shortest_distance_across_A": 1.95, "contact_potential_eV": 2.86}, "standard_errors": {}, "definitions": {"work_of_separation_J_per_m2": "The energy to part the interface into two relaxed slabs, with the film still strained.", "shortest_distance_across_A": "The shortest distance between an atom of the substrate and one of the film.", "contact_potential_eV": "The film's work function less the substrate's, on the bare faces that join."}, "search": ["the learned potential PET-MAD, with D3's dispersion, relaxed 48 placings of 6 pairs of endings, and has a work of separation of 2.87 J/m² for this one", "TiAlN₂ ends, before relaxing and in one cell of its face, in TiN, AlN at 2.1 Å", "NiSi ends, before relaxing and in one cell of its face, in Ni₂, NiSi at 1.1 Å, NiSi₂ at 1.4 Å, Si at 1.8 Å", "TiAlN₂'s indices are on its ordered cell's axes, and its (001) is the (100) face of its parent rock salt"], "other_endings": ["in the same DFT with NiSi ending in Ni, NiSi at 0.8 Å, NiSi₂ at 1.2 Å, Si at 1.5 Å (the cut goes through a plane of Ni₂, and leaves it partly filled, with Ni), which ranks 0.33 J/m² behind: contact potential +3.14 eV and work of separation 2.57 J/m², with a bare work function of 4.79 eV for NiSi and Ni–N nearest across (its joined cell's furthest atom, of Ni, moved 1.30 Å; less sure, for a rearranged joined cell)", "in the same DFT with NiSi ending in NiSi, NiSi₂ at 0.4 Å, Si at 0.8 Å, Ni₂ at 1.6 Å, which ranks 0.55 J/m² behind: contact potential +3.21 eV and work of separation 2.44 J/m², with a bare work function of 4.86 eV for NiSi and Si–N nearest across (its joined cell's furthest atom, of Ti, moved 0.56 Å)"], "bonding": "shortest distance across 1.95 Å (Ni–N, the film's atom first); contacts within 1.17 times their covalent radii and 0.7 Å of both atoms' shortest: Ni–N 3.9 per nm² at 1.95–1.97 Å, Ni–Ti 14.3 per nm² at 2.34–3.10 Å, Si–Ti 11.7 per nm² at 2.59–3.12 Å", "structure": {"cell_A": [[2.923, 5.847, 0.0], [-11.694, 2.923, 0.0], [0.0, 0.0, 38.4]], "symbols": "Al N Ti N Al N Ti N Al N Ti N Al N Ti N Al N Ti N Al N Ti N Al N Ti N Al N Ti N Al N Ti N Al N Ti N Al N Ti N Al N Ti N Al N Ti N Al N Ti N Al N Ti N Al N Ti N Al N Ti N Al N Ti N Al N Ti N Al N Ti N Al N Ti N Al N Ti N Al N Ti N Al N Ti N Al N Ti N Al N Ti N Al N Ti N Si Ni Si Si Ni Si Ni Ni Si Ni Si Si Ni Si Ni Ni Si Ni Si Si Ni Si Ni Ni Si Ni Si Si Ni Si Ni Ni Si Ni Si Si Ni Si Ni Ni Si Ni Si Si Ni Si Ni Ni Si Ni Si Si Ni Si Ni Ni Si Ni Si Si Ni Si Ni Ni Si Ni Si Si Ni Si Ni Ni Si Ni Si Si Ni Si Ni Ni", "substrate_atoms": 108, "positions_from_the_learned_potential_A": [[-8.77, 2.93, 7.5], [-7.31, 4.39, 7.41], [-7.31, 4.38, 9.57], [-8.77, 2.92, 9.57], [-8.77, 2.92, 11.65], [-7.31, 4.39, 11.65], [-7.3, 4.38, 13.75], [-8.76, 2.92, 13.71], [-8.75, 2.92, 15.83], [-7.3, 4.37, 15.81], [-7.33, 4.39, 17.97], [-8.77, 2.93, 17.78], [-8.77, 5.85, 7.5], [-7.31, 7.31, 7.41], [-7.31, 7.31, 9.57], [-8.77, 5.85, 9.57], [-8.77, 5.85, 11.65], [-7.31, 7.31, 11.65], [-7.3, 7.3, 13.74], [-8.77, 5.84, 13.71], [-8.79, 5.86, 15.8], [-7.3, 7.31, 15.77], [-7.4, 7.34, 17.85], [-8.8, 5.86, 17.71], [-5.85, 2.93, 7.5], [-4.39, 4.39, 7.41], [-4.39, 4.38, 9.57], [-5.85, 2.92, 9.57], [-5.85, 2.92, 11.65], [-4.39, 4.39, 11.65], [-4.38, 4.38, 13.76], [-5.84, 2.92, 13.71], [-5.81, 2.9, 15.9], [-4.38, 4.38, 15.83], [-4.42, 4.33, 18.17], [-5.84, 2.91, 17.85], [-5.85, 5.85, 7.5], [-4.39, 7.31, 7.41], [-4.39, 7.31, 9.57], [-5.85, 5.85, 9.57], [-5.85, 5.85, 11.65], [-4.39, 7.31, 11.65], [-4.37, 7.3, 13.75], [-5.84, 5.84, 13.72], [-5.82, 5.82, 15.86], [-4.37, 7.3, 15.83], [-4.37, 7.29, 18.02], [-5.85, 5.83, 17.79], [-2.92, 2.93, 7.5], [-1.47, 4.39, 7.41], [-1.46, 4.38, 9.57], [-2.92, 2.92, 9.57], [-2.92, 2.92, 11.65], [-1.46, 4.39, 11.65], [-1.47, 4.39, 13.74], [-2.93, 2.92, 13.71], [-2.96, 2.92, 15.88], [-1.48, 4.39, 15.79], [-1.41, 4.4, 17.94], [-2.92, 2.91, 17.83], [-2.92, 5.85, 7.5], [-4.39, 1.46, 7.41], [-4.39, 1.46, 9.57], [-2.92, 5.85, 9.57], [-2.92, 5.85, 11.65], [-4.39, 1.46, 11.65], [-4.39, 1.47, 13.75], [-2.93, 5.85, 13.71], [-2.92, 5.86, 15.89], [-4.39, 1.46, 15.8], [-4.35, 1.43, 18.33], [-2.94, 5.83, 17.85], [-0.0, 0.0, 7.5], [-10.24, 4.39, 7.41], [-10.23, 4.38, 9.57], [2.92, 5.85, 9.57], [0.0, 0.0, 11.65], [-10.23, 4.39, 11.65], [-10.23, 4.38, 13.74], [-0.0, 0.0, 13.7], [2.9, 5.83, 15.8], [-10.23, 4.37, 15.76], [-10.23, 4.42, 17.88], [2.91, 5.84, 17.76], [-0.0, 2.93, 7.5], [1.46, 4.39, 7.41], [1.46, 4.38, 9.57], [-0.0, 2.92, 9.57], [0.0, 2.92, 11.65], [1.46, 4.39, 11.65], [1.46, 4.39, 13.74], [-0.0, 2.93, 13.71], [0.02, 2.96, 15.81], [1.46, 4.39, 15.75], [1.45, 4.36, 18.21], [0.03, 2.93, 17.73], [-0.0, 5.85, 7.5], [-1.47, 1.46, 7.41], [-1.46, 1.46, 9.57], [-0.0, 5.85, 9.57], [0.0, 5.85, 11.65], [-1.46, 1.46, 11.65], [-1.47, 1.47, 13.74], [-0.01, 5.85, 13.71], [-0.01, 5.86, 15.83], [-1.46, 1.48, 15.78], [-1.42, 1.41, 17.88], [0.04, 5.85, 17.73], [-5.35, 5.8, 30.99], [-5.24, 3.53, 30.81], [-7.55, 3.41, 30.79], [-8.66, 5.73, 30.77], [-3.57, 7.08, 30.52], [-10.5, 3.28, 30.38], [-5.88, 7.69, 29.67], [-6.87, 5.18, 29.37], [-5.03, 3.73, 28.61], [-9.23, 5.79, 28.42], [-4.16, 6.93, 28.3], [-8.12, 3.62, 28.24], [-10.33, 3.31, 28.03], [-7.2, 6.85, 27.88], [-5.42, 5.4, 27.12], [-6.4, 2.89, 26.87], [-8.98, 5.85, 26.15], [-8.77, 3.52, 25.95], [-3.68, 4.7, 25.79], [-4.75, 7.2, 25.75], [-6.97, 6.91, 25.59], [-6.76, 4.59, 25.38], [-4.97, 3.16, 24.68], [-3.02, 6.52, 24.39], [-8.49, 3.66, 23.69], [-5.35, 7.18, 23.48], [-7.56, 6.94, 23.31], [-4.29, 4.96, 23.28], [-6.52, 4.69, 23.1], [-6.26, 2.35, 22.83], [-8.85, 5.42, 22.27], [-9.83, 2.9, 21.98], [-5.19, 7.19, 21.23], [-4.92, 4.83, 21.03], [-7.28, 4.49, 20.83], [-8.09, 7.15, 20.72], [-6.22, 2.37, 20.47], [-3.03, 5.87, 20.22], [-8.71, 2.95, 19.73], [-6.36, 6.17, 19.64], [-0.97, 1.41, 30.99], [2.07, 4.99, 30.81], [-0.24, 4.87, 30.79], [-4.28, 1.34, 30.77], [0.82, 2.7, 30.52], [-3.19, 4.74, 30.38], [-1.5, 3.3, 29.67], [-2.49, 0.8, 29.37], [2.28, 5.19, 28.61], [-4.85, 1.4, 28.42], [0.23, 2.55, 28.3], [-0.81, 5.08, 28.24], [-3.02, 4.77, 28.03], [-2.82, 2.46, 27.88], [-1.03, 1.02, 27.12], [0.91, 4.36, 26.87], [-4.59, 1.47, 26.15], [-1.46, 4.99, 25.95], [-10.99, 3.24, 25.79], [-0.36, 2.81, 25.75], [-2.58, 2.53, 25.59], [0.55, 6.05, 25.38], [-9.33, 7.54, 24.66], [-10.33, 5.02, 24.42], [-1.27, 5.0, 23.66], [-1.05, 2.69, 23.47], [-3.28, 2.32, 23.35], [0.08, 0.59, 23.25], [0.79, 6.08, 23.05], [0.94, 3.78, 22.99], [-1.61, 6.64, 22.14], [-2.65, 4.17, 21.95], [-0.67, 2.85, 21.16], [-0.34, 0.57, 20.94], [-2.54, 0.64, 20.68], [-4.13, 2.72, 21.01], [1.33, 4.16, 20.79], [-10.14, 4.73, 20.51], [-1.03, 4.9, 20.26], [-2.42, 2.81, 19.7]], "relaxed_positions_A": [[-8.77, 2.93, 7.5], [-7.31, 4.39, 7.41], [-7.31, 4.38, 9.57], [-8.77, 2.92, 9.57], [-8.77, 2.92, 11.65], [-7.31, 4.39, 11.65], [-7.29, 4.38, 13.76], [-8.76, 2.92, 13.73], [-8.73, 2.91, 15.89], [-7.29, 4.38, 15.85], [-7.3, 4.39, 18.09], [-8.76, 2.92, 17.86], [-8.77, 5.85, 7.5], [-7.31, 7.31, 7.41], [-7.31, 7.31, 9.57], [-8.77, 5.85, 9.57], [-8.77, 5.85, 11.65], [-7.31, 7.31, 11.65], [-7.3, 7.3, 13.76], [-8.76, 5.84, 13.72], [-8.8, 5.86, 15.86], [-7.3, 7.3, 15.82], [-7.4, 7.34, 17.95], [-8.81, 5.85, 17.78], [-5.85, 2.93, 7.5], [-4.39, 4.39, 7.41], [-4.39, 4.38, 9.57], [-5.85, 2.92, 9.57], [-5.85, 2.92, 11.65], [-4.39, 4.39, 11.65], [-4.39, 4.38, 13.76], [-5.85, 2.92, 13.71], [-5.8, 2.9, 15.97], [-4.39, 4.37, 15.82], [-4.4, 4.33, 18.42], [-5.82, 2.92, 17.9], [-5.85, 5.85, 7.5], [-4.39, 7.31, 7.41], [-4.39, 7.31, 9.57], [-5.85, 5.85, 9.57], [-5.85, 5.85, 11.65], [-4.39, 7.31, 11.65], [-4.38, 7.31, 13.76], [-5.84, 5.84, 13.72], [-5.81, 5.82, 15.93], [-4.38, 7.31, 15.85], [-4.34, 7.28, 18.19], [-5.82, 5.83, 17.88], [-2.92, 2.93, 7.5], [-1.47, 4.39, 7.41], [-1.46, 4.38, 9.57], [-2.92, 2.92, 9.57], [-2.92, 2.92, 11.65], [-1.46, 4.39, 11.65], [-1.47, 4.38, 13.76], [-2.93, 2.92, 13.7], [-2.97, 2.93, 15.96], [-1.47, 4.38, 15.81], [-1.43, 4.4, 18.04], [-2.94, 2.91, 17.92], [-2.92, 5.85, 7.5], [-4.39, 1.46, 7.41], [-4.39, 1.46, 9.57], [-2.92, 5.85, 9.57], [-2.92, 5.85, 11.65], [-4.39, 1.46, 11.65], [-4.39, 1.47, 13.76], [-2.93, 5.85, 13.72], [-2.93, 5.85, 15.91], [-4.38, 1.47, 15.8], [-4.39, 1.38, 18.46], [-2.95, 5.81, 17.81], [-0.0, 0.0, 7.5], [-10.24, 4.39, 7.41], [-10.23, 4.38, 9.57], [2.92, 5.85, 9.57], [0.0, 0.0, 11.65], [-10.23, 4.39, 11.65], [-10.23, 4.38, 13.76], [0.0, -0.0, 13.72], [2.89, 5.83, 15.85], [-10.23, 4.37, 15.8], [-10.22, 4.43, 18.0], [2.9, 5.83, 17.82], [-0.0, 2.93, 7.5], [1.46, 4.39, 7.41], [1.46, 4.38, 9.57], [-0.0, 2.92, 9.57], [0.0, 2.92, 11.65], [1.46, 4.39, 11.65], [1.46, 4.39, 13.75], [-0.0, 2.93, 13.71], [0.02, 2.96, 15.87], [1.46, 4.39, 15.76], [1.43, 4.35, 18.38], [0.02, 2.93, 17.79], [-0.0, 5.85, 7.5], [-1.47, 1.46, 7.41], [-1.46, 1.46, 9.57], [-0.0, 5.85, 9.57], [0.0, 5.85, 11.65], [-1.46, 1.46, 11.65], [-1.47, 1.47, 13.76], [-0.01, 5.85, 13.72], [-0.02, 5.85, 15.88], [-1.47, 1.48, 15.82], [-1.43, 1.39, 17.95], [0.04, 5.85, 17.79], [-5.41, 5.84, 31.15], [-5.3, 3.57, 30.97], [-7.61, 3.45, 30.95], [-8.72, 5.76, 30.93], [-3.63, 7.12, 30.68], [-10.56, 3.32, 30.54], [-5.94, 7.73, 29.83], [-6.93, 5.22, 29.52], [-5.09, 3.77, 28.77], [-9.29, 5.83, 28.58], [-4.22, 6.97, 28.45], [-8.17, 3.65, 28.39], [-10.39, 3.35, 28.18], [-7.26, 6.89, 28.04], [-5.48, 5.44, 27.28], [-6.46, 2.93, 27.03], [-9.04, 5.89, 26.31], [-8.83, 3.56, 26.1], [-3.74, 4.74, 25.95], [-4.8, 7.24, 25.9], [-7.03, 6.95, 25.75], [-6.82, 4.62, 25.54], [-5.03, 3.19, 24.83], [-3.07, 6.53, 24.56], [-8.57, 3.66, 23.82], [-5.44, 7.18, 23.62], [-7.66, 6.92, 23.44], [-4.35, 4.99, 23.42], [-6.58, 4.69, 23.24], [-6.32, 2.35, 23.02], [-8.91, 5.38, 22.35], [-9.9, 2.87, 22.05], [-5.2, 7.23, 21.35], [-4.94, 4.89, 21.14], [-7.29, 4.57, 20.92], [-8.17, 7.15, 20.81], [-6.24, 2.49, 20.68], [-3.01, 6.04, 20.52], [-8.69, 3.0, 19.81], [-6.36, 6.22, 19.73], [-1.03, 1.45, 31.15], [2.01, 5.03, 30.97], [-0.3, 4.91, 30.95], [-4.34, 1.38, 30.93], [0.76, 2.73, 30.68], [-3.25, 4.78, 30.54], [-1.56, 3.34, 29.83], [-2.55, 0.83, 29.52], [2.22, 5.23, 28.77], [-4.91, 1.44, 28.58], [0.17, 2.58, 28.45], [-0.87, 5.12, 28.39], [-3.08, 4.81, 28.18], [-2.88, 2.5, 28.04], [-1.09, 1.06, 27.28], [0.85, 4.39, 27.03], [-4.65, 1.5, 26.31], [-1.52, 5.02, 26.1], [-11.05, 3.28, 25.95], [-0.42, 2.85, 25.9], [-2.64, 2.57, 25.75], [0.49, 6.09, 25.54], [-9.39, 7.59, 24.82], [-10.37, 5.07, 24.58], [-1.26, 5.05, 23.81], [-1.06, 2.74, 23.6], [-3.3, 2.43, 23.49], [0.06, 0.62, 23.39], [0.76, 6.13, 23.23], [0.96, 3.83, 23.11], [-1.62, 6.72, 22.35], [-2.67, 4.24, 22.1], [-0.7, 2.9, 21.29], [-0.46, 0.61, 21.12], [-2.65, 0.62, 20.83], [-4.12, 2.77, 21.11], [1.28, 4.13, 20.87], [-10.23, 4.7, 20.58], [-1.12, 4.89, 20.31], [-2.41, 2.72, 19.79]], "largest_force_eV_per_A": 0.073}, "run_times": ["structure search with the learned potential PET-MAD and D3 (188 atoms): 312 s on 16 vCPUs (Intel Xeon).", "r²SCAN+rVV10 relaxation of a slab in our DFT code, 7 runs (80 to 188 atoms): 98 to 1,111 s each on 16 vCPUs (AMD EPYC).", "r²SCAN+rVV10 single point of a slab in our DFT code, 3 runs (188 atoms): 323 to 346 s each on 60 vCPUs (Intel Xeon).", "r²SCAN+rVV10 single point of a slab in our DFT code, 4 runs (80 to 108 atoms): 96 to 146 s each on 16 vCPUs (AMD EPYC, Intel Xeon)."]}